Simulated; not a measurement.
{"what": "The least recoil energy that knocks Br off a surface, as in sputtering and in the ion step of plasma atomic layer etching", "surface": "bare Cu(110), then modified (added Br: 2 in the cell, or 2.8 per nm²)", "kick": "It's given to the Br atom, along the outward normal.", "series": "Other records change the material, its ending, the modifier, its coverage, the kicked atoms or the angle.", "method": "Born–Oppenheimer molecular dynamics in plane-wave PAW DFT, with r²SCAN in VASP, a cutoff of 400 eV and no dipole correction. It has a shifted 2×2 mesh, Gaussian smearing of 0.2 eV, whose free energy it follows, and the PAW files Br and Cu.", "search": "The kicked atoms are given one common velocity, and the rest start still, at 0 K. Velocity Verlet moves them on VASP's forces, with no thermostat and a time step that keeps each move under about 0.1 Å. As bonds stretch, the electrons are solved again from spin-polarised starts, and a lower state is taken. A trial near the threshold then goes back to about where that state became the lower. The energy that it still gains is added to the outward motion of the kicked atoms and their ligands. A trial ends once the leading atom has turned back, or has come clear, with whatever it carries, by 2.5 Å more than the covalent radii's sum and at least 4 Å, or by 0.8 Å less once it's over the whole slab and pulled by under 0.2 eV/Å. One that does neither in 1.6 ps or 700 steps, or that nears the slab's next image, counts as not leaving. One that is clear counts as leaving if it has energy to spare. That is its kinetic energy along the normal, less the binding that remains and the numerical drift of the total energy, of which a hot molecule, or one with atoms that weren't kicked, is charged only its rise's share. The binding comes from the slab and the fragment calculated apart, each neutral and as it stands. Kicks are tried until one that takes it off and one that doesn't lie within 6%. That assumes that a stronger kick never does less, which can fail where the atom runs into others or can take them with it. Where that seemed likely, a weaker kick was tried too.", "limits": "This is one site and one direction, and counts only the first flight. What leaves is taken to be neutral, and the electrons stay in their lowest state that was found. Their total spin is free to change, which a real flight may be too quick for, and would then cost more. There are no vibrations, which would spread the threshold, and no spin–orbit coupling, which would lower it for a heavy open-shell atom. It isn't the ion energy at which sputtering begins, since an ion passes on only part of its energy, and that has to be turned outwards.", "check_against_measurements": "Three thresholds in r²SCAN were checked against electron-beam damage. A threshold's largest part is the energy to free an atom, which was checked by 24 elements' cohesive energies, without zero-point or spin–orbit terms. In r²SCAN those are a mean of 0.36 eV (6%) off, and the differences between elements 0.51 eV (25%), of which 94% have the right sign. The three thresholds meet the marks that were set beforehand, but those differences miss theirs, of 20%, so a comparison between elemental solids is rough. Its bonds to other elements weren't checked.", "slab": "Cu₆₄Br₂, over 72 Å². The slab was cut from the bulk crystal, with 8 atomic layers. The lowest 3 are held at the bulk's places. The modified layer is the lowest, in r²SCAN+rVV10 in our DFT code, of those that learned potentials proposed after 7,821 trial structures. A plasma leaves a layer that is less ordered, and often thicker. Its lattice is r²SCAN+rVV10's, from our DFT code. Its free atoms were relaxed in r²SCAN in VASP, to a largest force of 0.03 eV/Å.", "threshold_in_r²SCAN": {"eV": 3.78, "between_eV": [3.736, 3.941], "found": "where the spare energy vanishes, by interpolation", "the_Br_leaves_just_above_it_as": "Br", "ratio_to_the_frozen_removal_energy": 1.1}, "the_kicked_atoms": {"about": "In r²SCAN, before the kick. Bonds are judged by distance, up to 1.25 times the covalent radii's sum, but none is counted between a compound's cations, and only one for an H on a non-metal. Bader's charges scatter by about 0.1 e between like atoms.", "kicked_mass_Da": 79.9, "depth_of_the_Br_under_the_highest_atom_Å": 0.0, "bonds_to_the_rest_Å": {"Br–Cu": [2.37, 2.37]}, "Bader_charges_e": {"the_kicked_Br": -0.45, "mean_of_the_atoms_that_hold_it": {"Cu": 0.17}}}, "frozen_removal_energy": {"about": "The energy to take the kicked atoms far away with every atom frozen, theirs and the slab's, as single points on the r²SCAN structure. The slab and the free atoms are each neutral, and each the lowest that a few starting spins led to. The other methods start from r²SCAN's electronic states, and only rVV10 has long-range dispersion. Nothing relaxes, so it's more than a desorption energy.", "eV": {"r²SCAN": 3.43, "r²SCAN+rVV10": 3.6, "PBEsol": 3.54, "RPBE": 2.79}, "the_methods": "agree that it costs energy", "spread_eV": 0.81, "spread_%_of_r²SCAN's": 23.7, "moments_in_r²SCAN_μB": {"free Br": 1, "the slab that is left": 0.01}}, "trials_in_r²SCAN": [{"kick_eV": 3.736, "outcome": "Br comes clear, but would fall back", "after_fs": 158, "steps_calculated": 35, "highest_rise_Å": 2.81, "kinetic_energy_along_the_normal_eV": 0.48, "binding_that_remains_eV": 0.5, "spare_eV": -0.05, "gained_by_changes_of_spin_state_eV": 0.02, "drift_of_the_total_energy_%_of_the_kick": 0.9}, {"kick_eV": 3.941, "outcome": "Br leaves", "after_fs": 159, "steps_calculated": 36, "highest_rise_Å": 3.01, "kinetic_energy_along_the_normal_eV": 0.67, "binding_that_remains_eV": 0.46, "spare_eV": 0.17, "gained_by_changes_of_spin_state_eV": 0.01, "drift_of_the_total_energy_%_of_the_kick": 0.9}, {"kick_eV": 5.099, "outcome": "Br leaves", "after_fs": 116, "steps_calculated": 35, "highest_rise_Å": 3.04, "kinetic_energy_along_the_normal_eV": 1.83, "binding_that_remains_eV": 0.47, "spare_eV": 1.42, "gained_by_changes_of_spin_state_eV": 0.02, "drift_of_the_total_energy_%_of_the_kick": -1.2}], "the_slowest_flight_that_left": {"about": "In r²SCAN, after the kick of 3.941 eV. The rise, the kinetic energy and the pull are along the normal, for the centre of mass of the kicked atoms with any ligands that hung on them, less any that have broken away. Their moment is that within the PAW spheres, which hold only part of it.", "columns": ["fs", "rise_Å", "kinetic_energy_eV", "the_cell's_potential_energy_eV", "pull_back_eV_per_Å", "moment_μB"], "rows": [[17.18, 0.51, 3.31, 0.62, 1.85, 0.0], [37.69, 1.05, 2.32, 1.54, 1.74, 0.0], [62.6, 1.58, 1.52, 2.32, 1.24, 0.0], [87.82, 2.02, 1.08, 2.81, 0.81, 0.0], [123.06, 2.54, 0.79, 3.05, 0.37, 0.35], [158.93, 3.01, 0.67, 3.14, 0.2, 0.41]], "hardest_pull_eV_per_Å": 1.96, "at_a_rise_of_Å": 0.69, "as_Br_comes_clear": {"angle_from_the_normal_deg": 3, "kinetic_energy_of_its_sideways_motion_eV": 0.0, "kinetic_energy_of_the_slab_eV": 0.17, "largest_move_of_an_atom_of_the_slab_Å": 0.22}}, "least_energy_of_a_particle_that_could_give_the_kick": {"about": "By the kinematics of one elastic head-on collision, from the r²SCAN threshold. They hold only for one direct hit from behind the atom, as by an electron that has crossed a thin foil, and aren't thresholds for a plasma's ions.", "an_ion_eV": {"He": 20.8, "Ne": 5.88, "Ar": 4.26, "Kr": 3.79, "Xe": 4.02}, "an_electron_keV": 123.0}, "tests_of_the_method": {"The frozen removal energy in r²SCAN on a Γ-centred 3×5 mesh": {"eV": 3.43, "difference_eV": 0.0, "difference_%": 0.0}}, "structure": {"about": "In Å, with atoms counted from 0.", "cell": [[10.07, 0.0, 0.0], [0.0, 7.121, 0.0], [0.0, 0.0, 24.8]], "symbols": ["Cu", "Cu", "Cu", "Cu", "Cu", "Cu", "Cu", "Cu", "Cu", "Cu", "Cu", "Cu", "Cu", "Cu", "Cu", "Cu", "Cu", "Cu", "Cu", "Cu", "Cu", "Cu", "Cu", "Cu", "Cu", "Cu", "Cu", "Cu", "Cu", "Cu", "Cu", "Cu", "Cu", "Cu", "Cu", "Cu", "Cu", "Cu", "Cu", "Cu", "Cu", "Cu", "Cu", "Cu", "Cu", "Cu", "Cu", "Cu", "Cu", "Cu", "Cu", "Cu", "Cu", "Cu", "Cu", "Cu", "Cu", "Cu", "Cu", "Cu", "Cu", "Cu", "Cu", "Cu", "Br", "Br"], "positions": [[1.259, 1.78, 2.0], [1.259, 5.34, 2.0], [3.776, 1.78, 2.0], [3.776, 5.34, 2.0], [6.294, 1.78, 2.0], [6.294, 5.34, 2.0], [8.811, 1.78, 2.0], [8.811, 5.34, 2.0], [2.518, 3.56, 3.259], [2.518, 0.0, 3.259], [5.035, 3.56, 3.259], [5.035, 0.0, 3.259], [7.552, 3.56, 3.259], [7.552, 0.0, 3.259], [0.0, 3.56, 3.259], [0.0, 0.0, 3.259], [3.776, 5.34, 4.518], [3.776, 1.78, 4.518], [6.294, 5.34, 4.518], [6.294, 1.78, 4.518], [8.811, 5.34, 4.518], [8.811, 1.78, 4.518], [1.259, 5.34, 4.518], [1.259, 1.78, 4.518], [5.035, 0.0, 5.817], [5.035, 3.56, 5.817], [7.546, 0.0, 5.815], [7.552, 3.56, 5.808], [0.005, 0.0, 5.806], [-0.005, 3.56, 5.806], [2.518, 0.0, 5.808], [2.524, 3.56, 5.815], [6.293, 1.788, 7.087], [6.293, 5.332, 7.088], [8.81, 1.779, 7.088], [8.81, 5.341, 7.088], [1.26, 1.781, 7.088], [1.261, 5.34, 7.088], [3.777, 1.771, 7.088], [3.777, 5.349, 7.087], [7.553, 3.56, 8.388], [7.556, 0.0, 8.361], [0.001, 3.561, 8.358], [0.0, 0.0, 8.358], [2.514, 3.56, 8.361], [2.517, 0.0, 8.388], [5.035, 3.56, 8.39], [5.036, 0.0, 8.39], [8.812, 5.329, 9.661], [8.811, 1.793, 9.662], [1.259, 5.353, 9.662], [1.258, 1.769, 9.661], [3.775, 5.332, 9.648], [3.777, 1.792, 9.647], [6.294, 5.353, 9.646], [6.295, 1.772, 9.648], [-0.024, 0.0, 10.82], [0.024, 3.561, 10.82], [2.476, -0.002, 10.921], [2.501, 3.562, 10.816], [5.067, 0.001, 10.915], [5.003, 3.562, 10.914], [7.569, 0.002, 10.816], [7.594, 3.558, 10.922], [6.297, 3.67, 12.897], [3.772, 0.123, 12.896]], "held_atoms": [0, 1, 2, 3, 4, 5, 6, 7, 8, 9, 10, 11, 12, 13, 14, 15, 16, 17, 18, 19, 20, 21, 22, 23], "kicked_atoms": [64], "direction_of_the_kick": [0, 0, 1], "moves_of_over_0.2_Å_by_the_end_of_the_trial_at_3.941_eV": {"Cu 54": [0.0, -0.07, 0.21], "Cu 55": [0.0, 0.08, 0.2], "Br 64": [0.04, -0.05, 3.01]}}, "run_times": ["r²SCAN relaxation in VASP (66 atoms): 1,556 s on 32 vCPUs (AMD EPYC).", "single point in VASP (r²SCAN), 7 runs (65 to 66 atoms): 289 to 1,222 s each on 32 vCPUs (AMD EPYC, Intel Xeon).", "single points of a free atom or molecule in VASP, in several spin states (r²SCAN) (1 atoms): 54 s on 16 vCPUs (AMD EPYC).", "a leg of a r²SCAN trajectory in VASP, 5 runs (66 atoms): 1,167 to 6,917 s each on 32 vCPUs (AMD EPYC).", "single points in VASP (r²SCAN, r²SCAN+rVV10, PBEsol, RPBE), 2 runs (65 to 66 atoms): 417 to 677 s each on 32 vCPUs (AMD EPYC).", "single points of a free atom or molecule in VASP, in several spin states (r²SCAN, r²SCAN+rVV10, PBEsol, RPBE) (1 atoms): 83 s on 16 vCPUs (AMD EPYC).", "r²SCAN single point in VASP, with Bader's charges by critic2 (66 atoms): 245 s on 32 vCPUs (AMD EPYC)."]}